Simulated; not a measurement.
{"formula": "HfTiS4", "space_group": "P2/m", "property": "Seebeck coefficient against doping and temperature", "of": {"carriers": "holes"}, "method": {"name": "Boltzmann equation at a constant relaxation time, on r²SCAN's bands with spin–orbit coupling and without rVV10", "program": "The DFT code and BoltzTraP2 26.3.1", "known_error": "In our tests on 18 doped crystals with gaps under 1 eV in r²SCAN, it missed 76 measured coefficients by 24 μV/K in the median, and nine in ten by under 100."}, "notes": ["BoltzTraP2 interpolated the bands from 614 k-points that symmetry leaves distinct, and misses further points near the edges by about 1 meV.", "Each mass is that of one parabolic band with as many holes and the same conductivity or Seebeck coefficient. Those are of the holes alone, and count the undoped crystal's own among them.", "The values without an axis are for grains of all orientations side by side. In so low a symmetry the axes are the conductivity's principal ones, which are found anew at each doping and temperature.", "While one sign of carrier conducts, the coefficient depends on how the relaxation time changes with energy, and not on its length. The second set of values has scattering in proportion to the density of states, which in doped crystals missed measurements by more, nearly always falling short, and sometimes had the wrong sign.", "The highest power factor is sought among the dopings of 10¹⁷ to 10²¹ per cm³ that give the coefficient the carriers' own sign, and leave the Fermi level within 0.5 eV of the gap.", "Doping only moves the Fermi level in the static crystal's bands, which is crude at 10²¹ per cm³. Phonon drag and polarons are left out, and whether the crystal can be so doped or so heated isn't calculated."], "caution": "Some of these results are doubtful; see the notes after them.", "values": {"net_doping_per_cm3": [1e+18, 1e+19, 1e+20, 1e+21], "seebeck_coefficient_microvolt_per_K": {"300 K": [581, 383, 187, 52], "600 K": [317, 448, 262, 97], "900 K": [99, 227, 302, 132]}, "seebeck_coefficient_with_scattering_by_density_of_states_microvolt_per_K": {"300 K": [562, 365, 169, 30], "600 K": [349, 418, 229, 64], "900 K": [200, 279, 265, 93]}, "seebeck_coefficient_by_axis_microvolt_per_K": {"best conducting": {"300 K": [564, 365, 168, 32], "600 K": [536, 426, 232, 66], "900 K": [-127, 387, 272, 97]}, "second": {"300 K": [629, 430, 228, 68], "600 K": [-2, 487, 304, 118], "900 K": [384, 40, 335, 152]}, "third": {"300 K": [628, 430, 228, 69], "600 K": [244, 472, 305, 120], "900 K": [50, 202, 327, 156]}}, "conductivity_over_relaxation_time_1e18_per_ohm_m_s": {"300 K": [0.042, 0.42, 4.2, 40], "600 K": [0.085, 0.42, 4.1, 39], "900 K": [0.78, 0.91, 4.1, 38]}, "conductivity_over_relaxation_time_by_axis_1e18_per_ohm_m_s": {"best conducting": {"300 K": [0.091, 0.91, 8.6, 52], "600 K": [0.13, 0.75, 7.1, 49], "900 K": [0.89, 1.1, 6.1, 45]}, "second": {"300 K": [0.017, 0.18, 2.0, 34], "600 K": [0.073, 0.25, 2.6, 35], "900 K": [0.82, 0.88, 3.1, 36]}, "third": {"300 K": [0.017, 0.17, 1.9, 33], "600 K": [0.057, 0.25, 2.5, 34], "900 K": [0.64, 0.71, 3.0, 35]}}, "undoped_seebeck_coefficient_microvolt_per_K": {"300 K": 92, "600 K": 83, "900 K": 81}, "undoped_seebeck_coefficient_with_scattering_by_density_of_states_microvolt_per_K": {"300 K": -79, "600 K": 158, "900 K": 188}, "undoped_seebeck_coefficient_by_axis_microvolt_per_K": {"best conducting": {"300 K": 858, "600 K": 507, "900 K": -146}, "second": {"300 K": -653, "600 K": -279, "900 K": 381}, "third": {"300 K": -294, "600 K": -34, "900 K": 31}}, "undoped_conductivity_over_relaxation_time_1e18_per_ohm_m_s": {"300 K": 0.00012, "600 K": 0.071, "900 K": 0.77}, "undoped_conductivity_over_relaxation_time_by_axis_1e18_per_ohm_m_s": {"best conducting": {"300 K": 0.00017, "600 K": 0.082, "900 K": 0.9}, "second": {"300 K": 0.00013, "600 K": 0.08, "900 K": 0.79}, "third": {"300 K": 7.7e-05, "600 K": 0.052, "900 K": 0.64}}, "undoped_carriers_of_each_sign_per_cm3": {"300 K": 1600000000000000.0, "600 K": 1e+18, "900 K": 1.2e+19}, "fermi_level_below_the_valence_band_top_eV": {"300 K": [-0.12, -0.06, 0.02, 0.19], "600 K": [-0.25, -0.16, -0.03, 0.18], "900 K": [-0.26, -0.23, -0.09, 0.16]}, "conductivity_mass_in_electron_masses": {"300 K": [0.68, 0.68, 0.68, 0.71], "600 K": [0.69, 0.69, 0.69, 0.72], "900 K": [0.7, 0.7, 0.71, 0.73]}, "seebeck_mass_in_electron_masses": {"300 K": [2.0, 2.0, 1.8, 1.8], "600 K": [1.8, 1.8, 1.7, 1.7], "900 K": [1.7, 1.7, 1.7, 1.7]}, "highest_power_factor_over_relaxation_time_1e10_W_per_m_K2_s": {"300 K": 15, "600 K": 38, "900 K": 67}, "doping_at_that_power_factor_per_cm3": {"300 K": 1e+20, "600 K": 6e+20, "900 K": 9e+20}, "seebeck_coefficient_at_that_power_factor_microvolt_per_K": {"300 K": 162, "600 K": 131, "900 K": 142}, "gap_of_these_bands_eV": 0.55}, "structure": {"cell": {"a": 6.107, "b": 3.527, "c": 5.803, "beta": 90.07}, "sites": [["Hf", "1a", 0, 0, 0], ["Ti", "1e", 0.5, 0.5, 0], ["S", "2m", 0.344, 0, 0.2415], ["S", "2n", 0.1769, 0.5, 0.7517]], "relaxed_in": "r²SCAN+rVV10", "starting_structure": "a calculated one from the Alexandria database"}, "ground_state": {"method": "r²SCAN+rVV10", "program": "dft", "energy_above_hull_meV_per_atom": 18, "magnetic_order": "none"}, "notes_on_the_results": {"notes": ["The undoped crystal's own electrons and holes change the coefficient by 10 μV/K or more up to 10¹⁹ per cm³ at 600 K and up to 10¹⁹ at 900 K, and the second set's often at heavier doping and lower temperature too. Those values hang on the gap, and on giving electrons and holes the same relaxation time. r²SCAN usually makes a gap too narrow. HSE06 gives these bands a gap of 1.08 eV.", "The bands have a gap of 0.55 eV, against a gap of 0.57 eV without spin–orbit coupling.", "Within 0.3 eV of their top, the valence bands have maxima at Γ (one valley, shared by 2 bands) and at Γ (one valley, 0.16 eV lower).", "The undoped values hang on the gap, and the coefficient above all on the assumption that electrons and holes have the same relaxation time. At 300 K the two sets disagree even in its sign, so the bands alone don't settle it. At 300 K they hold only for a perfect crystal, since a real one's defects can outnumber so few carriers. At 300 K the coefficient can be tens of μV/K off, since the sums count no state over 18 kT from the Fermi level.", "The remaining notes are on the crystal's structure and ground state.", "At its size, the gap in r²SCAN+rVV10 is typically 20 to 40% too narrow, by our tests, and can be under half the real one."]}, "run_times": {"this_property": ["r²SCAN single point, 2 runs (6 atoms): 6 s (72 k-points) and 12 s (288 k-points) on 4 vCPUs (AMD EPYC).", "r²SCAN single point with band energies (6 atoms, 180 k-points, bands at 290 k-points): 9 s on 16 vCPUs (AMD EPYC).", "r²SCAN single point with band energies (6 atoms, 180 k-points, bands at 66 k-points): 11 s on 4 vCPUs (AMD EPYC).", "r²SCAN+SOC single point with band energies, 3 runs (6 atoms, 144 k-points): from 10 s (bands at 91 k-points) to 52 s (bands at 297 k-points) on 16 vCPUs, summing to 88 s.", "BoltzTraP2, band interpolation and Boltzmann transport (6 atoms, 7 bands, 614 irreducible k-points): 10 s on 4 vCPUs (Intel Xeon).", "BoltzTraP2, band interpolation and search for valleys (6 atoms, 7 bands, 614 irreducible k-points): 7 s on 4 vCPUs (Intel Xeon).", "Together these used 29 vCPU-minutes."]}}